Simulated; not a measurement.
{"property": "core-level binding energies and their shifts (XPS)", "surface": "bare Rh(111)", "species": "H2 (hydrogen), after a reaction on the surface. It is split into 2 × H (bonded to the surface's Rh). Within the adsorbate 1 H–H bond opened.", "structure_from": "r²SCAN+rVV10 in our DFT code relaxed it, after a search with a learned potential. That search was for the whole adsorbate and met this product on the way, so other products may lie lower, and the barrier to it wasn't calculated. In that functional it lies at -1.22 eV from the clean slab and the free adsorbate.", "series": ["Core levels of the products of the adsorption of light diatomic gases on bare Rh(111), changing the molecule", "Core levels of the products of the adsorption of H2 on the close-packed faces of bare metals, changing the metal"], "slab": "The slab was cut from the bulk crystal, with 4 atomic layers. The lowest 2 are held at the bulk's places. Here its cell has 64 Rh and 2 H in all, on 0.99 nm², which makes 1.01 of the added species per nm².", "definition": "A binding energy is the energy that takes one electron out of that atom's core shell, with the other electrons relaxed and the nuclei held, as in the main line of an X-ray photoelectron spectrum (XPS). It counts from the Fermi level. For a shift from a gas, the clean face's work function is added. A shift is this line less the other, so that a positive one is a higher binding energy. Its initial-state part is the change in the depth of the shell's Kohn–Sham level without a hole, and its final-state part is the rest, which is negative where the hole is better screened. Satellites, multiplets and vibrations are left out.", "method": "Plane-wave PAW DFT in VASP 6.6.1, in r²SCAN, RPBE and PBEsol, all on that one structure, with a cutoff of 450 eV, real-space projectors, Gaussian smearing of 0.15 eV, a Γ-centred 3×3 mesh, and the Coulomb kernel cut off across the vacuum. The PAW files are Rh and H. Each energy is the difference of two self-consistent total energies, with and without the hole (ΔSCF). The hole is spherical and has no spin, and the rest of the core is frozen. The runs have no spin. The electron goes to the Fermi level. Our own classical correction, for a charge and its mirror image with the calculated dipole, takes out the repulsion of the hole's periodic images. Charges are Bader's, from critic2, and count the hole's own. They're only a rough guide to a shift, since a hole makes its atom's basin swell, and the border between two atoms of one element moves easily. So a species' gain of Bader electrons overstates what the hole draws from the slab, most of all where its atom is bonded to the surface. A bond here is a distance within about 0.4 Å of the sum of two covalent radii.", "scale": "The calculation gives only differences, so each functional is made to match one measured line of each element, which no shift depends on: Rh 3d5/2 at 307.2 eV from the Fermi level in rhodium (as given by the X-Ray Data Booklet).", "known_errors": "Our lab check was on faces of metals, clean and with atoms or small molecules. r²SCAN missed 19 measured shifts of the substrate's own top atoms by 0.07 eV on average, or 20% of their mean size (RPBE by 0.06 eV and PBEsol by 0.06 eV), and by 0.1 at most, and had the right sign in 15 of the 15 of 0.2 eV or more. It missed 34 binding energies by 0.20 eV on average, or 0.05% (RPBE by 0.26 eV and PBEsol by 0.27 eV), and by 0.7 at most. In a change of those from one species or surface to another it missed by 0.29 eV, or 23% of the changes' mean size. That met our own marks. No all-electron calculation has tested the frozen core of Rh. In tests on Al, Cu or Ru, a line moved by 0.02 eV on average and 0.07 at most with the holes twice as far apart, at the same coverage (6 holes, in PBEsol); by 0.01 eV on average and 0.02 at most with a finer k-mesh (6 holes, in PBEsol); by 0.04 eV on average and 0.14 at most with a cutoff of 600 eV and exact projectors (6 holes, in r²SCAN). At the top of a tall species the holes' distance moved one by 0.11 eV. No thicker slab of a metal was tested. No shift of a surface species from a free molecule was checked against measurements, and such a one also has the error of the face's vacuum level. The lines are for this coverage, and include the field of the species in the other cells. In three PBEsol tests outside metals, a quarter of the coverage moved a line by 0.14 to 0.37 eV, or 14 to 27% of the species' change to the vacuum level. A line also depends on its structure: bonds 0.02 Å shorter moved one molecule's Hf 4f by 0.22 eV.", "substrate": {"about": "Its own lines are of a hole in a supercell of 64 atoms of the bulk crystal, at the slab's calculated lattice. The scales' crystals have lattices of their own, so even a pure metal's line can differ a little from the one that sets its scale.", "binding_energy_eV": {"Rh 3d5/2": {"r²SCAN": 307.22, "RPBE": 307.22, "PBEsol": 307.22}}, "clean_face's_work_function_eV": {"r²SCAN": 5.14, "RPBE": 4.97, "PBEsol": 5.29}, "work_function_with_the_species_in_r²SCAN_eV": 5.18}, "lines": [{"line": "Rh 3d5/2", "atom": "Rh1", "which_is": "surface Rh bonded to 2 H and 9 Rh", "atoms_like_it_with_itself": 1, "bond_lengths_ang": {"H": [1.84, 1.84], "Rh": "2.66 to 2.75"}, "height_over_the_clean_face's_outermost_heavy_atom_ang": 0.0, "binding_energy_eV": {"r²SCAN": 306.84, "RPBE": 306.83, "PBEsol": 306.82}, "shifts": [{"from": "the substrate's own line", "eV": {"r²SCAN": -0.38, "RPBE": -0.39, "PBEsol": -0.4}, "initial-state_part_in_r²SCAN_eV": -0.45, "final-state_part_in_r²SCAN_eV": 0.07}], "in_r²SCAN": {"bader_charge_without_and_with_the_hole_e": [0.05, -0.08], "correction_for_the_hole's_images_already_included_eV": 0.0}}, {"line": "Rh 3d5/2", "atom": "Rh2", "which_is": "surface Rh bonded to H and 9 Rh", "atoms_like_it_with_itself": 4, "bond_lengths_ang": {"H": [1.84], "Rh": "2.64 to 2.75"}, "height_over_the_clean_face's_outermost_heavy_atom_ang": 0.0, "binding_energy_eV": {"r²SCAN": 306.77, "RPBE": 306.77, "PBEsol": 306.76}, "shifts": [{"from": "the substrate's own line", "eV": {"r²SCAN": -0.45, "RPBE": -0.45, "PBEsol": -0.45}, "initial-state_part_in_r²SCAN_eV": -0.49, "final-state_part_in_r²SCAN_eV": 0.04}], "in_r²SCAN": {"bader_charge_without_and_with_the_hole_e": [0.01, -0.11], "correction_for_the_hole's_images_already_included_eV": 0.0}}], "agreement_of_the_functionals": {"shifts_whose_sign_they_agree_on": 2, "shifts_whose_sign_they_disagree_on": 0, "their_mean_span": "0.01 eV, or 3% of the shifts' mean size"}, "clean_face's_top_atoms'_binding_energies_in_r²SCAN_eV": ["Rh bonded to 9 Rh, 0.0 Å deep: 306.79", "Rh bonded to 12 Rh, 2.2 Å deep: 307.41"], "structure": {"about": "In Å, with z along the outward normal. The atoms with lines are numbered, and the rest of the species and the slab's nearest atoms follow.", "cell_ang": [[10.714, 0.0, 0.0], [-5.357, 9.279, 0.0], [0.0, 0.0, 18.0]], "atoms": ["Rh1 0.00 0.00 0.00", "Rh2 -1.40 2.37 -0.02", "H -0.02 1.59 0.93", "H -1.39 -0.77 0.93", "Rh -2.71 4.66 -0.06", "Rh -2.70 3.10 -2.21", "Rh -4.05 2.34 -0.06", "Rh 1.32 -2.31 -0.05", "Rh 2.66 0.01 -0.05", "Rh -0.03 -1.53 -2.20", "Rh -0.03 3.10 -2.20", "Rh 1.31 0.79 -2.20", "Rh -0.03 4.67 -0.05", "Rh -1.36 0.79 -2.19", "Rh 1.34 2.35 -0.03", "Rh -1.37 -2.34 -0.03", "Rh -2.75 0.03 -0.02"]}, "run_times": ["the ground state of a slab in VASP, in PBEsol and then RPBE and then r²SCAN (66 atoms): 2,102 s on 16 vCPUs (AMD EPYC).", "a core hole of a slab in VASP, in PBEsol and then RPBE and then r²SCAN, 2 runs (66 atoms): 1,307 to 3,262 s each on 16 vCPUs (AMD EPYC)."]}